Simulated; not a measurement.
{"formula": "BiRhO3", "space_group": "R3c", "property": "band gap", "method": {"name": "HSE06, without phonons or spin–orbit coupling, but for the values that name the coupling", "program": "dft", "known_error": "In our tests on 13 compounds of Ru, Rh or Os without moments, to which it gave under 2.3 eV, HSE06's gap was always wider than the measured one, by 0.35 eV on average."}, "notes": ["HSE06's band edges were sought on its k-mesh, at points where the ground state's bands lie at or near their edges, and where its own levels pointed to a narrower gap. So a place that symmetry doesn't fix is usually taken from those bands, and is only rough.", "The change that spin–orbit coupling makes to the gap is from HSE06 made self-consistent with it.", "Coordinates of k are in the reciprocal axes of the conventional cell."], "caution": "The crystal's structure or ground state is in some doubt; see the notes after the results.", "structure": {"cell": {"a": 5.692, "c": 13.243}, "sites": [["Bi", "6a", 0, 0, 0], ["Rh", "6a", 0, 0, 0.2323], ["O", "18b", 0.0935, 0.3647, 0.3002]], "relaxed_in": "r²SCAN", "starting_structure": "a calculated one from the Alexandria database"}, "values": {"band_gap_eV": 1.96, "gap_type": "indirect", "valence_top_at": "near k = (0, 0.53, 0.13)", "conduction_bottom_at": "Γ", "least_direct_gap_eV": 2.36, "least_direct_gap_at": "near k = (0, 0.4, 0.8)", "band_gap_with_spin_orbit_eV": 1.83, "least_direct_gap_with_spin_orbit_eV": 2.33}, "measured": ["Measured on BiRhO3 (Pnma): band gap 1.3 eV (powder, diffuse reflectance)."], "ground_state": {"method": "r²SCAN", "program": "dft", "energy_above_hull_meV_per_atom": 37, "band_gap_eV": 0.78, "band_gap_with_spin_orbit_eV": 0.66, "magnetic_order": "none"}, "notes_on_the_results": {"notes": ["The remaining notes are on the crystal's structure and ground state.", "Another structure of this formula, one built by analogy with a form of CaRhO₃, in space group Cmcm, lies 37 meV per atom below the crystal.", "Another structure of this formula, one from the Materials Project in space group Pnma, lies 12 meV per atom below the crystal."]}, "run_times": {"this_property": ["HSE06 single point with band energies, 2 runs (10 atoms): 16 s (3×3×3 k-mesh, bands at 3 k-points) and 38 s (5×5×5 k-mesh, bands at 4 k-points) on 16 vCPUs (AMD EPYC).", "HSE06+SOC single point with band energies (10 atoms, 3×3×3 k-mesh, bands at 3 k-points): 92 s on 16 vCPUs (AMD EPYC).", "Together these used 39 vCPU-minutes."]}}